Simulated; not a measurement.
{"material": "amorphous SiO₂/largely crystalline HfO₂ with an oxide layer of Sr", "family": "dipole layers between amorphous silica and largely crystalline hafnia", "design": {"dopant": "Sr", "codopant": null, "share": 50}, "added_cations_1e14_per_cm2": {"Sr": 7.26}, "method": "Learned potentials made this structure. NEP89 quenched the two films, and PET-MAD relaxed them, and then, with every mass set to 25 u, melted the middle of the stack at 5000 K, held it at 3200 K for 4.5 ps, cooled it to 1400 K in 9 ps and then to 100 K, and relaxed it. r²SCAN at 500 eV (PAW, Γ point, dipole correction) then relaxed it for up to 12 steps, towards 0.12 eV/Å. Atoms tagged 0 stayed where the potentials put them, and those tagged 2 moved as one body. The undoped stacks' and crystalline oxides' values were calculated beforehand in the DFT code, with the same PAW files. A threshold shift is the vacuum step of a blank, which is the same stack with a layer of HfO₂, less this stack's.", "check_against_measurements": "This method missed its check: for six elements, differences between mean shifts were 0.32 V off, where 0.25 was allowed and predicting no change gives 0.44. That supports a large change's direction, and not its size. The other quantities are unchecked. Measured with Sr alone, in other stacks: the most negative of five caps of unknown dose (Kirsch et al., Applied Physics Letters, 2008), whose shifts were 0.25 to 0.6 V in size (Sivasubramani et al., VLSI Symposium 2007).", "limits": "There is no silicon channel, gate metal or fixed charge, and the layer was put at the interface by hand. The potentials have no explicit long-range electrostatics. PET-MAD's energies favour large dipoles more than r²SCAN's do, so it probably exaggerates differences between layers. The slab's free faces can set its gap. The melt's height is fixed by an assumed volume for each oxide, which the added thickness mostly repeats.", "note": "This is one small glass. Its step scatters from glass to glass by 0.6 to 1.2 V, depending on the layer, so only the mean of many is a prediction. A state's shares are as the DFT code divides it among the atoms, and another division would give other shares.", "zero_of_the_shifts": "The blank only adds HfO₂ to HfO₂, which should shift nothing, yet its vacuum step lies 0.26 ± 0.05 V from that of the stack with no layer, for an unknown cause. So the zero of these shifts is unsure by about that much, and those from the blank were mostly more negative than the measured ones.", "threshold_shift_of_all_cells_V": {"mean": -1.185, "standard_error": 0.085, "cells": 127, "mean_from_the_stack_with_no_layer": -0.909}, "r2SCAN": {"vacuum_step_hafnia_less_silica_eV": -1.329, "slab_gap_eV": 2.962, "highest_filled_state_shares": {"Si": 0.07, "O": 0.93, "Hf": 0.0, "Sr": 0.0}, "lowest_empty_state_shares": {"Si": 0.0, "O": 0.4, "Hf": 0.6, "Sr": 0.0}, "threshold_shift_V": -0.584, "largest_force_left_eV_per_angstrom": 0.117, "dopants": {"Sr": {"effective_coordination_number": 5.47, "oxygen_bond_angstrom": 2.542, "share_of_its_oxygens_on_Si": 0.72, "share_of_its_oxygens_on_Hf": 0.41}}, "Si_O_Si_bridges": 40, "oxygens_on_one_Si": 16, "O_O_bonds": 0}, "structure_from_the_learned_potentials": {"cell_angstrom": [10.5, 10.5, 29.0], "elements": "Si Si O O O O Si Si O Si Si Si O O Si O O O O O Si Si Si O Si Si O O Si Si O Si O O O O O Si Si O O O O O O O O O O O Si O Si O O O Si O O O Si O O O O O O O O Si Si O O O O O O O O Hf Hf O Hf Hf O O Hf O O Hf Hf O O O Hf O O O O O O O Hf O O Hf Hf Hf Hf O O Hf Hf O O O Hf Hf O O O O O O Hf O O Hf Hf O O O O Hf O O Hf O O O Hf O Hf O O O Sr O O O Sr Sr O O Sr O Sr Sr Sr Sr", "tags": "0101000101110111110101010110000011101111000110111011010110100001100110101222221122222221122112121212111111122221122122211121221212122111112211111111111111111111", "positions_angstrom": [[0.085, 1.847, 6.212], [1.082, 8.151, 9.294], [5.733, 1.923, 8.874], [1.043, 3.48, 13.974], [9.48, 2.924, 5.581], [9.494, 8.159, 6.152], [8.336, 3.964, 6.207], [3.046, 0.618, 12.509], [6.788, 7.422, 5.922], [3.708, 3.46, 11.333], [6.942, 0.76, 8.993], [2.719, 9.648, 15.023], [6.843, 3.628, 5.633], [3.531, 7.285, 11.899], [4.34, 8.494, 11.197], [5.091, 4.149, 11.618], [8.278, 8.426, 10.624], [1.49, 0.81, 12.314], [8.656, 5.58, 6.103], [7.63, 9.861, 12.891], [0.212, 9.227, 6.503], [1.184, 4.6, 12.857], [4.4, 2.756, 8.479], [8.049, 3.773, 12.005], [8.275, 7.118, 6.584], [8.767, 7.184, 9.673], [3.812, 9.966, 11.603], [4.267, 8.167, 5.14], [3.259, 9.254, 5.891], [3.869, 7.798, 8.259], [1.657, 8.867, 5.779], [5.261, 3.991, 5.894], [10.06, 5.362, 15.999], [6.214, 9.809, 15.27], [3.437, 0.304, 14.087], [4.216, 2.88, 5.269], [5.894, 8.346, 11.737], [10.199, 4.015, 16.79], [7.468, 9.106, 14.428], [3.466, 3.138, 9.731], [1.594, 2.156, 5.663], [10.28, 0.24, 6.016], [2.362, 7.375, 8.687], [4.607, 8.154, 9.641], [3.852, 1.968, 12.052], [8.092, 7.309, 8.204], [8.407, 1.557, 9.312], [2.345, 4.178, 11.783], [6.725, 0.144, 10.585], [3.715, 9.208, 7.461], [9.147, 4.496, 11.128], [1.439, 9.084, 10.496], [5.203, 6.975, 5.82], [8.354, 5.811, 10.468], [8.313, 3.641, 7.788], [9.407, 4.329, 18.309], [7.176, 9.318, 11.414], [0.012, 2.103, 7.813], [10.369, 7.096, 9.533], [4.516, 6.73, 7.259], [3.172, 1.799, 5.94], [5.078, 5.465, 5.194], [3.427, 1.845, 7.551], [1.757, 6.022, 13.524], [9.888, 3.591, 9.934], [3.462, 0.288, 5.383], [4.916, 3.97, 7.506], [4.372, 5.993, 14.056], [7.013, 10.218, 7.864], [9.313, 2.744, 8.682], [3.169, 6.834, 13.423], [0.502, 9.185, 8.121], [6.315, 9.592, 19.691], [4.415, 4.286, 22.047], [1.938, 2.53, 23.804], [4.747, 6.035, 23.858], [9.997, 2.528, 23.859], [1.938, 6.033, 23.805], [1.559, 0.532, 18.6], [7.834, 5.991, 18.571], [3.304, 9.532, 22.332], [7.187, 9.534, 23.803], [5.892, 7.781, 23.433], [0.641, 4.277, 23.434], [4.415, 0.783, 22.048], [1.887, 7.783, 21.846], [0.64, 7.779, 23.433], [3.65, 9.657, 16.365], [5.599, 2.298, 14.574], [0.643, 0.778, 23.434], [8.555, 9.531, 22.331], [6.733, 4.349, 18.088], [3.743, 4.305, 18.307], [9.667, 0.78, 22.046], [2.727, 6.227, 18.437], [7.137, 7.779, 21.846], [1.213, 3.5, 17.171], [1.938, 9.53, 23.804], [1.506, 8.143, 18.563], [7.189, 6.034, 23.806], [6.683, 1.357, 17.162], [3.739, 9.524, 20.259], [5.233, 4.219, 19.705], [2.642, 6.303, 16.528], [9.31, 7.49, 18.13], [10.419, 7.664, 19.734], [10.468, 4.231, 20.079], [3.304, 6.034, 22.332], [5.89, 0.781, 23.434], [4.746, 9.531, 23.858], [7.185, 2.53, 23.803], [5.135, 1.07, 15.902], [5.301, 0.775, 20.049], [9.998, 6.029, 23.856], [1.887, 4.282, 21.848], [7.081, 7.55, 14.29], [8.554, 2.528, 22.332], [8.554, 6.029, 22.331], [4.744, 2.535, 23.86], [9.764, 9.512, 20.233], [3.819, 2.536, 20.224], [9.05, 2.589, 20.256], [9.665, 4.277, 22.048], [6.37, 5.959, 20.016], [3.304, 2.534, 22.331], [7.137, 0.781, 21.847], [3.435, 2.101, 16.463], [5.889, 4.283, 23.435], [7.921, 2.544, 18.106], [7.135, 4.283, 21.848], [6.352, 2.429, 19.667], [1.887, 0.784, 21.847], [9.666, 7.78, 22.044], [5.413, 7.759, 19.819], [3.882, 6.06, 20.235], [6.61, 7.454, 18.016], [2.704, 2.397, 18.31], [4.093, 7.8, 18.304], [4.416, 7.783, 22.045], [9.997, 9.529, 23.858], [10.401, 0.925, 19.812], [9.054, 6.031, 20.274], [2.96, 9.594, 18.369], [9.158, 0.921, 18.344], [1.2, 9.864, 15.359], [8.838, 9.4, 15.235], [1.159, 0.754, 9.912], [9.194, 2.789, 16.376], [1.044, 5.821, 19.527], [4.234, 0.759, 18.378], [3.022, 4.181, 15.374], [5.082, 7.506, 15.936], [2.984, 8.216, 14.283], [1.095, 2.692, 19.724], [6.409, 2.099, 12.37], [10.367, 5.04, 12.036], [10.464, 1.283, 14.577], [7.843, 9.572, 17.558], [6.448, 5.868, 12.589], [0.213, 7.557, 15.817]]}, "structure_after_r2SCAN": {"cell_angstrom": [10.5, 10.5, 29.0], "elements": "Si Si O O O O Si Si O Si Si Si O O Si O O O O O Si Si Si O Si Si O O Si Si O Si O O O O O Si Si O O O O O O O O O O O Si O Si O O O Si O O O Si O O O O O O O O Si Si O O O O O O O O Hf Hf O Hf Hf O O Hf O O Hf Hf O O O Hf O O O O O O O Hf O O Hf Hf Hf Hf O O Hf Hf O O O Hf Hf O O O O O O Hf O O Hf Hf O O O O Hf O O Hf O O O Hf O Hf O O O Sr O O O Sr Sr O O Sr O Sr Sr Sr Sr", "tags": "0101000101110111110101010110000011101111000110111011010110100001100110101222221122222221122112121212111111122221122122211121221212122111112211111111111111111111", "positions_angstrom": [[0.085, 1.847, 6.212], [1.098, 8.183, 9.298], [5.733, 1.923, 8.874], [1.406, 3.593, 13.931], [9.48, 2.924, 5.581], [9.494, 8.159, 6.152], [8.336, 3.964, 6.207], [3.341, 0.753, 12.355], [6.788, 7.422, 5.922], [4.032, 3.56, 11.274], [6.98, 0.799, 8.903], [3.186, 9.79, 14.93], [6.843, 3.628, 5.633], [3.552, 7.492, 11.821], [4.452, 8.608, 11.097], [5.468, 4.197, 11.345], [8.302, 8.324, 10.613], [1.791, 1.018, 12.188], [8.656, 5.58, 6.103], [7.885, 9.965, 12.706], [0.212, 9.227, 6.503], [1.523, 4.726, 12.83], [4.4, 2.756, 8.479], [8.448, 3.818, 12.122], [8.275, 7.118, 6.584], [8.83, 7.136, 9.633], [3.927, 10.135, 11.282], [4.267, 8.167, 5.14], [3.259, 9.254, 5.891], [3.869, 7.798, 8.259], [1.657, 8.867, 5.779], [5.261, 3.991, 5.894], [10.626, 5.506, 15.866], [6.801, 9.83, 15.187], [3.847, 0.316, 13.845], [4.216, 2.88, 5.269], [5.949, 8.463, 11.764], [10.898, 4.122, 16.563], [7.972, 9.174, 14.211], [3.506, 3.151, 9.753], [1.594, 2.156, 5.663], [10.28, 0.24, 6.016], [2.362, 7.375, 8.687], [4.717, 8.146, 9.578], [4.202, 2.102, 12.031], [8.092, 7.309, 8.204], [8.368, 1.648, 9.396], [2.816, 4.409, 11.879], [6.766, 0.076, 10.432], [3.715, 9.208, 7.461], [9.449, 4.51, 11.117], [1.431, 9.137, 10.488], [5.203, 6.975, 5.82], [8.535, 5.743, 10.445], [8.313, 3.641, 7.788], [10.15, 4.397, 18.113], [7.27, 9.334, 11.331], [0.012, 2.103, 7.813], [10.424, 7.088, 9.492], [4.516, 6.73, 7.259], [3.172, 1.799, 5.94], [5.078, 5.465, 5.194], [3.427, 1.845, 7.551], [2.02, 6.164, 13.537], [10.028, 3.572, 9.882], [3.462, 0.288, 5.383], [4.916, 3.97, 7.506], [4.731, 6.123, 13.797], [7.169, 10.393, 7.686], [9.313, 2.744, 8.682], [3.446, 6.957, 13.344], [0.502, 9.185, 8.121], [7.176, 9.687, 19.436], [5.397, 4.381, 21.833], [2.92, 2.626, 23.59], [5.729, 6.13, 23.644], [10.979, 2.623, 23.645], [2.92, 6.128, 23.591], [2.372, 0.627, 18.431], [8.649, 6.08, 18.318], [4.286, 9.627, 22.117], [8.169, 9.629, 23.589], [6.874, 7.876, 23.219], [1.623, 4.373, 23.22], [5.397, 0.878, 21.833], [2.869, 7.878, 21.632], [1.622, 7.874, 23.219], [4.252, 9.797, 16.166], [6.215, 2.268, 14.391], [1.625, 0.874, 23.22], [9.537, 9.626, 22.117], [7.503, 4.442, 17.867], [4.532, 4.391, 18.124], [10.649, 0.875, 21.832], [3.53, 6.335, 18.255], [8.119, 7.874, 21.632], [1.912, 3.648, 16.99], [2.92, 9.626, 23.59], [2.34, 8.245, 18.431], [8.171, 6.129, 23.592], [7.448, 1.441, 16.974], [4.641, 9.635, 20.043], [6.064, 4.334, 19.474], [3.413, 6.326, 16.36], [10.109, 7.616, 17.906], [11.215, 7.755, 19.507], [11.28, 4.32, 19.819], [4.286, 6.13, 22.118], [6.872, 0.877, 23.22], [5.728, 9.627, 23.644], [8.167, 2.626, 23.589], [5.82, 1.12, 15.81], [6.158, 0.868, 19.8], [10.98, 6.124, 23.642], [2.869, 4.377, 21.634], [7.596, 7.619, 14.047], [9.536, 2.624, 22.118], [9.536, 6.125, 22.117], [5.726, 2.63, 23.645], [10.578, 9.61, 20.028], [4.686, 2.614, 20.003], [9.901, 2.672, 20.044], [10.647, 4.373, 21.833], [7.239, 6.064, 19.8], [4.286, 2.629, 22.117], [8.119, 0.876, 21.633], [4.109, 2.19, 16.273], [6.871, 4.378, 23.221], [8.695, 2.626, 17.913], [8.116, 4.378, 21.634], [7.201, 2.538, 19.488], [2.869, 0.879, 21.632], [10.647, 7.876, 21.83], [6.268, 7.854, 19.559], [4.764, 6.16, 20.003], [7.399, 7.522, 17.75], [3.493, 2.506, 18.139], [4.898, 7.912, 18.075], [5.398, 7.879, 21.831], [10.979, 9.624, 23.644], [11.202, 1.017, 19.577], [9.892, 6.127, 20.04], [3.753, 9.692, 18.202], [9.95, 1.006, 18.114], [1.699, 10.072, 15.344], [9.405, 9.488, 14.884], [1.512, 0.809, 9.768], [9.889, 2.899, 16.161], [1.86, 5.918, 19.332], [5.054, 0.861, 18.134], [3.596, 4.203, 15.136], [5.655, 7.574, 15.708], [3.291, 8.282, 14.293], [1.927, 2.782, 19.548], [6.8, 2.129, 12.121], [10.758, 5.085, 11.884], [10.853, 1.342, 14.385], [8.616, 9.654, 17.316], [6.814, 5.884, 12.458], [0.768, 7.676, 15.462]]}, "run_times": ["melt and quench of 2 cells with the learned potential PET-MAD, 64 runs (160 atoms): 2,060 to 5,392 s each on 4 vCPUs (AMD EPYC, Intel Xeon).", "r²SCAN relaxation, 127 runs (160 atoms): 83 to 706 s each on 16 vCPUs (AMD EPYC, Intel Xeon).", "HSE06 single point, 4 runs (160 atoms): 406 to 810 s each on 16 vCPUs (AMD EPYC, Intel Xeon)."]}